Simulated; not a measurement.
{"material": "amorphous Al₆₂Ti₃₈ oxide", "family": "amorphous high-κ oxides", "design": {"base": "Al", "second": "Ti", "second_percent": 38, "third": null, "third_percent": 0, "fourth": null, "fourth_percent": 0, "nitrogen": 0}, "nominal_atomic_percent": {"Al": 23.05, "O": 62.83, "Ti": 14.13}, "method": "One cell of this glass, which learned potentials quenched from the melt and DFT then relaxed. One cell's values scatter about the glass's. Springs kept the hot anions from pairing. So fast a quench leaves more disorder than a real glass has, and the composition may really crystallise or unmix. VASP then calculated the cells in r²SCAN+rVV10 at one k-point, without spin. A learned potential proposes how the ions follow a strain or a field, and directions in which it slides are pinned. That can leave one cell's modulus a fifth too high. The moduli are Voigt's averages, an upper bound. Neighbours are counted within 1.32 times the cation's usual distance to its three nearest anions, and their means are over the cations. The mean bond length averages each kind of bond's median. The formation energy is from the elements' crystals and molecules, with no correction. The electrons' responses are plain r²SCAN's. The spectrum is of independent electrons on a finer mesh, with the empty bands raised by HSE06's shift. Tauc's line is fitted where α is 30,000 to 200,000 per cm, and no gap is given where it ends well below the cells' lowest transitions. The index is at 633 nm, from ε∞ in a finite field, with that spectrum's dispersion.", "check_against_measurements": {"summary": "Against measurements on dense films and bulk glasses of oxides and oxynitrides, this method's mean error, and its root-mean-square error in a change, were: density 1% low and 5% (45 cases); Young's modulus 18% low and 21% (29 cases); index 1% high and 3% (34 cases); dielectric constant κ 3% low and 37% (76 cases); Tauc gap 13% low and 23% (31 cases, and 1 with no value). Over amorphous materials of all sorts, they were 1% high and 2% for 50 bond lengths, and 1% high and 13% for 53 coordination numbers. No formation energy or thermal conductivity was compared.", "properties": {"density": {"bar": "met", "least_change_taken_as_resolved": "12%"}, "Young's modulus": {"bar": "missed, with an error in a change of 21% (23% among films), against a bar of 11% and 64% for predicting no change", "least_change_taken_as_resolved": "26%"}, "refractive index": {"bar": "missed, with an error in a change of 4.1% among films, against a bar of 3.5% and 19% for predicting no change", "least_change_taken_as_resolved": "7%"}, "dielectric constant κ": {"bar": "missed, with an error in a change of 37% (45% among films), against a bar of 15% and 90% for predicting no change", "least_change_taken_as_resolved": "57%"}, "Tauc gap": {"bar": "missed, with an error in a change of 23%, against a bar of 9% and 39% for predicting no change", "least_change_taken_as_resolved": "26%"}, "mean bond length": {"bar": "missed, with an error in a change of 2.7% among films, against a bar of 2% and 22% for predicting no change", "least_change_taken_as_resolved": "4%"}, "mean coordination number": {"bar": "missed, with an error in a change of 13% (15% among films), against a bar of 10% and 69% for predicting no change", "least_change_taken_as_resolved": "17%"}}}, "atoms_in_the_cell": {"Al": 24, "O": 64, "Ti": 14}, "density_g_per_cm3": 3.489, "youngs_modulus_gpa": 122.175, "mean_coordination": 5.0, "mean_bond_length_angstrom": 1.863, "formation_energy_ev_per_atom": -3.252, "static_dielectric_constant": 14.026, "refractive_index": 1.971, "tauc_gap_ev": 4.087, "bulk_modulus_gpa": 128.833, "shear_modulus_gpa": 45.521, "electronic_dielectric_constant": 3.735, "hse06_gap_between_levels_at_gamma_ev": 4.075, "failures": [], "structure_from_the_learned_potential": {"cubic_cell_side_angstrom": 10.426, "positions_angstrom": {"Al": [[6.45, 7.962, 8.912], [2.696, 5.462, 9.995], [0.51, 1.357, 3.584], [5.769, 1.431, 6.138], [1.792, 5.21, 3.957], [7.864, 4.835, 9.953], [5.47, 1.448, 1.243], [3.394, 2.59, 8.26], [4.905, 3.842, 0.179], [6.614, 9.65, 4.887], [9.047, 7.318, 9.429], [2.041, 7.993, 1.997], [9.947, 6.212, 1.881], [8.734, 1.376, 7.186], [5.451, 6.217, 1.062], [9.65, 4.145, 3.627], [8.944, 2.067, 1.224], [0.893, 3.194, 6.335], [4.083, 9.705, 3.065], [3.534, 2.467, 3.02], [9.05, 10.129, 9.555], [6.634, 2.273, 8.57], [9.897, 9.341, 1.697], [3.901, 3.745, 5.569]], "O": [[0.3, 10.092, 8.603], [3.744, 0.668, 0.256], [1.346, 9.822, 1.093], [0.509, 4.447, 7.678], [8.693, 5.68, 6.738], [6.375, 4.87, 0.466], [2.585, 9.216, 3.803], [8.03, 3.701, 4.408], [0.369, 4.431, 5.076], [2.76, 6.418, 8.478], [0.597, 4.968, 2.638], [8.704, 5.597, 3.009], [7.153, 2.062, 2.025], [5.431, 10.075, 6.17], [5.885, 2.34, 10.156], [8.021, 8.65, 5.032], [3.786, 4.029, 9.245], [2.669, 3.186, 6.719], [0.246, 7.788, 2.297], [8.233, 8.61, 2.084], [3.937, 5.492, 0.808], [1.98, 1.646, 2.551], [2.941, 9.041, 9.079], [9.016, 0.298, 0.83], [5.806, 4.193, 3.351], [2.401, 6.808, 3.381], [2.441, 5.975, 5.702], [7.244, 2.136, 6.8], [3.483, 8.169, 6.353], [0.302, 1.992, 0.513], [9.393, 0.044, 6.264], [4.533, 0.954, 2.894], [0.066, 7.176, 8.284], [4.955, 2.473, 4.977], [1.115, 9.342, 5.924], [8.114, 1.055, 8.806], [8.016, 8.769, 8.991], [1.988, 2.079, 9.271], [5.812, 7.717, 0.175], [5.538, 6.98, 7.699], [0.923, 1.711, 5.254], [4.305, 2.909, 1.53], [5.941, 10.12, 0.987], [9.099, 6.065, 0.305], [3.744, 8.651, 1.618], [10.322, 2.127, 7.491], [1.851, 7.155, 0.328], [4.818, 4.835, 6.618], [9.735, 2.484, 2.872], [8.912, 3.4, 10.317], [1.21, 4.548, 10.22], [6.943, 0.926, 4.636], [9.998, 8.561, 10.359], [5.358, 9.439, 8.749], [2.988, 3.871, 4.024], [4.98, 1.883, 7.741], [0.201, 7.306, 5.215], [5.657, 9.06, 3.559], [2.801, 0.488, 7.205], [10.153, 10.153, 3.449], [6.18, 6.758, 2.54], [7.573, 6.39, 8.866], [7.023, 4.073, 8.414], [6.659, 6.07, 5.397]], "Ti": [[4.016, 9.625, 7.406], [1.236, 8.246, 9.402], [6.762, 2.585, 3.755], [6.964, 5.484, 3.758], [6.554, 8.576, 1.92], [10.38, 5.924, 6.718], [9.731, 9.111, 5.006], [6.776, 5.535, 7.194], [2.089, 7.864, 5.0], [1.871, 1.095, 0.679], [4.353, 9.436, 10.395], [0.394, 3.242, 9.452], [0.91, 0.368, 6.978], [3.781, 6.355, 7.054]]}}, "structure_relaxed_by_dft": {"cubic_cell_side_angstrom": 10.368, "positions_angstrom": {"Al": [[6.426, 7.918, 8.854], [2.659, 5.434, 9.928], [0.508, 1.346, 3.578], [5.742, 1.414, 6.089], [1.784, 5.18, 3.919], [7.811, 4.811, 9.9], [5.419, 1.433, 1.218], [3.377, 2.562, 8.209], [4.862, 3.83, 0.176], [6.603, 9.576, 4.863], [9.004, 7.278, 9.367], [2.039, 7.951, 1.988], [9.892, 6.183, 1.869], [8.684, 1.381, 7.133], [5.389, 6.193, 1.07], [9.583, 4.132, 3.609], [8.883, 2.054, 1.225], [0.887, 3.184, 6.307], [4.067, 9.646, 3.052], [3.529, 2.445, 3.025], [9.007, 10.081, 9.505], [6.596, 2.26, 8.517], [9.856, 9.29, 1.696], [3.87, 3.725, 5.529]], "O": [[0.303, 10.05, 8.563], [3.752, 0.666, 0.256], [1.358, 9.771, 1.095], [0.516, 4.437, 7.647], [8.63, 5.611, 6.68], [6.329, 4.855, 0.48], [2.56, 9.178, 3.78], [7.965, 3.699, 4.395], [0.36, 4.405, 5.051], [2.715, 6.405, 8.425], [0.585, 4.937, 2.615], [8.641, 5.583, 2.99], [7.11, 2.067, 2.001], [5.422, 10.001, 6.136], [5.841, 2.335, 10.092], [7.986, 8.555, 5.033], [3.755, 4.019, 9.172], [2.65, 3.172, 6.683], [0.257, 7.743, 2.302], [8.205, 8.553, 2.093], [3.887, 5.459, 0.806], [1.972, 1.628, 2.562], [2.937, 9.0, 9.011], [8.965, 0.293, 0.836], [5.739, 4.168, 3.354], [2.416, 6.764, 3.352], [2.429, 5.93, 5.662], [7.203, 2.152, 6.74], [3.485, 8.117, 6.307], [0.302, 1.97, 0.517], [9.344, 0.048, 6.22], [4.528, 0.941, 2.867], [0.056, 7.147, 8.209], [4.887, 2.426, 4.937], [1.11, 9.259, 5.911], [8.065, 1.059, 8.752], [7.983, 8.731, 8.924], [1.985, 2.054, 9.226], [5.769, 7.672, 0.16], [5.491, 6.942, 7.666], [0.912, 1.689, 5.248], [4.249, 2.894, 1.513], [5.928, 10.06, 0.971], [9.049, 6.029, 0.299], [3.746, 8.584, 1.616], [10.264, 2.128, 7.467], [1.842, 7.122, 0.321], [4.802, 4.792, 6.575], [9.673, 2.469, 2.869], [8.852, 3.375, 10.271], [1.182, 4.522, 10.179], [6.917, 0.91, 4.596], [9.95, 8.512, 10.304], [5.351, 9.401, 8.698], [2.964, 3.848, 3.997], [4.95, 1.842, 7.694], [0.205, 7.236, 5.169], [5.631, 9.002, 3.547], [2.792, 0.505, 7.148], [10.1, 10.094, 3.434], [6.123, 6.729, 2.535], [7.533, 6.36, 8.804], [6.975, 4.05, 8.377], [6.583, 6.081, 5.37]], "Ti": [[4.01, 9.579, 7.36], [1.237, 8.202, 9.333], [6.711, 2.575, 3.721], [6.908, 5.468, 3.748], [6.524, 8.532, 1.916], [10.317, 5.89, 6.662], [9.686, 9.039, 4.98], [6.732, 5.496, 7.147], [2.092, 7.815, 4.966], [1.886, 1.11, 0.68], [4.339, 9.369, 10.326], [0.374, 3.213, 9.404], [0.915, 0.372, 6.932], [3.764, 6.31, 7.015]]}}, "run_times": ["melt and quench on the learned potential PET-MAD-S 1.6, 6 runs (97 to 102 atoms): 4,388 to 8,433 s each on 4 vCPUs (AMD EPYC).", "r²SCAN+rVV10 relaxation in VASP, 6 runs (97 to 102 atoms): 539 to 3,063 s each on 16 vCPUs (AMD EPYC, Intel Xeon).", "r²SCAN response to a field in VASP, 4 runs (97 to 102 atoms): 695 to 1,581 s each on 16 vCPUs (AMD EPYC, Intel Xeon).", "r²SCAN+rVV10 force constants in VASP, 4 runs (97 to 102 atoms): 549 to 1,720 s each on 16 vCPUs (AMD EPYC, Intel Xeon).", "r²SCAN+rVV10 elastic constants in VASP, 6 runs (97 to 102 atoms): 655 to 1,720 s each on 16 vCPUs (AMD EPYC, Intel Xeon).", "HSE06 levels in VASP, 4 runs (97 to 102 atoms): 149 to 218 s each on 16 vCPUs (AMD EPYC, Intel Xeon).", "r²SCAN optical spectrum in VASP, 4 runs (97 to 102 atoms): 309 to 739 s each on 16 vCPUs (AMD EPYC, Intel Xeon)."]}